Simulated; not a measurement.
{"formula": "HfZnGa", "space_group": "P-6m2", "property": "electric field gradients and quadrupole couplings", "method": {"name": "r²SCAN", "program": "dft", "known_error": "In our tests on 74 crystals, 83 quadrupole couplings of various elements lay typically 10% from the measured ones, and within 25% four times in five, though small ones can be far off."}, "notes": ["The gradients are for atoms at rest. Vzz is the tensor's principal value of largest size. A coupling is the size of eQVzz/h, for the isotope's tabulated quadrupole moment Q (Stone, IAEA, INDC(NDS)-0833, 2021).", "Spin–orbit coupling is left out, which can move the gradients at and beside Hf. In our tests it moved some heavy elements' by next to nothing, and Bi's in Bi₂Se₃ by over half."], "caution": "Some of these results are doubtful; see the notes after them.", "structure": {"cell": {"a": 4.253, "c": 3.173}, "sites": [["Hf", "1a", 0, 0, 0], ["Zn", "1d", "1/3", "2/3", 0.5], ["Ga", "1f", "2/3", "1/3", 0.5]], "relaxed_in": "r²SCAN", "starting_structure": "a calculated one from the Alexandria database"}, "values": {"sites": {"Hf": {"Vzz_1e21_V_per_m2": -25.7, "asymmetry": 0.0, "isotope": "177Hf", "quadrupole_coupling_size_MHz": 2092, "highest_NQR_line_MHz": 448}, "Zn": {"Vzz_1e21_V_per_m2": 1.76, "asymmetry": 0.0, "isotope": "67Zn", "quadrupole_coupling_size_MHz": 5.19, "highest_NQR_line_MHz": 1.56}, "Ga": {"Vzz_1e21_V_per_m2": 5.58, "asymmetry": 0.0, "Vzz_axis": "along c", "isotope": "69Ga", "quadrupole_coupling_size_MHz": 23.1, "highest_NQR_line_MHz": 11.5}}}, "ground_state": {"method": "r²SCAN", "program": "dft", "energy_above_hull_meV_per_atom": 22, "magnetic_order": "none"}, "notes_on_the_results": {"notes": ["By Löwdin's projections, Ga's p orbital along the axis of Vzz holds 0.84 electrons, and the two across it 1.03 each on average. These counts move charge from anions to cations, so they compare only between sites with like neighbours, and to about 0.03 electron. In our tests an imbalance of under 0.2 electron followed the gradient poorly.", "At Hf and Zn, a coarser mesh of k-points may change the gradient by up to a quarter, or by 0.04 × 10²¹ V/m² where it is small."]}, "run_times": {"this_property": ["r²SCAN single point with electric field gradients (3 atoms, 23,660 k-points): 20 s on 16 vCPUs (AMD EPYC).", "r²SCAN single point with electric field gradients (3 atoms, 9,386 k-points): 19 s on 4 vCPUs (AMD EPYC).", "r²SCAN single point (3 atoms, 5,376 k-points): 22 s on 4 vCPUs (AMD EPYC).", "Together these used 8.1 vCPU-minutes."]}}